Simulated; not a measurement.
{"formula": "Au2GaBi2", "space_group": "C2/m", "property": "optical response and colour of a metal", "method": {"name": "r²SCAN", "program": "dft", "known_error": "In our tests on 21 metals, its reflectance near 633 nm missed the measured one by 4 percentage points in the median, but by 19 to 28 in copper, TiN and AuAl₂, and in an earlier test by 38 in VN."}, "notes": ["The spectrum is that of independent particles, without local fields or spin–orbit coupling. The free electrons' damping isn't calculated, but taken as 0.1 eV. The transitions between bands are smeared by 0.1 eV, and their lifetimes, which would smooth peaks and dips, are left out.", "A reflectance is a flat surface's at normal incidence, and the colour is that of its mirror reflection in daylight. They and ε are means over polarisations. The film is free-standing and has that mean ε, and the sunlight is AM1.5G. The sphere is far smaller than the wavelength, and a value for a range is a mean over photon energy.", "r²SCAN puts the filled d bands of Au too high, so any transitions from them begin too low, in a true metal by some tenths of an eV.", "The lowest plasmon is taken as the first energy at which ε₁ rises through zero with an ε₂ under 2, or under 5 if that zero is sharp. The strongest peak of energy loss can lie far higher. Over 8 eV ε₁ often grazes zero, so the plasmon can be many eV wide, and another zero could have counted. Its energy hasn't been tested against measurement."], "caution": "The crystal's structure or ground state is in some doubt; see the notes after the results.", "structure": {"cell": {"a": 13.341, "b": 3.998, "c": 10.791, "beta": 124.57}, "sites": [["Au", "4i", 0.0301, 0, 0.1528], ["Au", "4i", 0.1073, 0, 0.502], ["Ga", "4i", 0.2444, 0, 0.3973], ["Bi", "4i", 0.3355, 0, 0.904], ["Bi", "4i", 0.43, 0, 0.2641]], "relaxed_in": "r²SCAN", "starting_structure": "a calculated one from the Alexandria database"}, "values": {"unscreened_plasma_energy_of_free_electrons_eV": 5.15, "least_unscreened_plasma_energy_over_polarisations_eV": 4.31, "polarisation_of_plasmon_and_onset": "in the direction in which the crystal conducts best", "lowest_plasmon_eV": 11.98, "interband_onset_eV": null, "reflectance_percent": {"450 nm": 72, "550 nm": 71, "633 nm": 72, "650 nm": 72}, "permittivity_at_633_nm": {"ε1": -18, "ε2": 28}, "interband_ε2": {"0.5 eV": 115, "0.75 eV": 73, "1 eV": 64, "1.25 eV": 51, "1.5 eV": 41, "2 eV": 27, "3 eV": 12, "5 eV": 4.7}, "plasmonic_quality_−ε1/ε2_at_633_nm": 0.64, "colour_CIELAB": {"L*": 88, "a*": 0, "b*": 0, "C*": 0}, "sunlight_absorbed_by_an_opaque_piece_percent": 26, "daylight_through_a_10_nm_film_percent": 15, "width_of_hyperbolic_range_eV": 0.0, "absorption_of_a_small_sphere_in_water_um2_per_um3": {"400 to 700 nm": 10, "700 to 1350 nm": 2.7}, "mean_interband_ε2_from_800_to_2500_nm": 64}, "ground_state": {"method": "r²SCAN", "program": "dft", "energy_above_hull_meV_per_atom": 86, "magnetic_order": "none"}, "notes_on_the_results": {"notes": ["The free electrons' plasma energy is 5.15 eV (6.4 along b, 4.5 at 12° from a and 4.3 at 22° from c). The plasmon is given for light polarised in the direction in which the crystal conducts best. With the transitions between bands, the lowest plasmon lies at 11.98 eV, where that polarisation's ε₁ rises through zero and ε₂, with the free electrons' part, is 1.3.", "For light polarised in the direction in which the crystal conducts best, the ε₂ of the transitions between bands is already over 1 at 0.3 eV, the lowest energy that is looked at, so no onset is given. A clear window, in which it stays under 1 just above the plasmon, is looked for only where the plasmon lies under 5 eV.", "At 633 nm, depending on the polarisation, the reflectance runs from 67 to 75%, a contrast of 8 points.", "The absorption of a small sphere of it in water has no strong, clear peak between 0.5 and 5 eV, but rises to 112 μm² per μm³ by 5 eV. The sphere's plasmon needs ε₁ near −3.5 and a small ε₂.", "The remaining notes are on the crystal's structure and ground state.", "The crystal's relaxation moved far from the starting structure."]}, "run_times": {"this_property": ["r²SCAN single point with independent-particle optics (10 atoms, 288 k-points, 150 bands, k·p interpolation between the k-points): 63 s on 16 vCPUs (AMD EPYC)."]}}